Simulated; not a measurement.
{"formula": "Cr2N", "space_group": "P-31m", "property": "phonon spectrum", "method": {"name": "harmonic phonons by finite displacements in r²SCAN", "program": "The DFT code for the forces and phonopy 4.13 for the interpolation, with our own scripts for the force constants and sums", "known_error": "In our tests on crystals that r²SCAN makes magnetic metals, the highest optical frequency at Γ, without any longitudinal shift, was typically 4% from the measured one and at worst 19% (12 crystals), but it gave a stable ferromagnet (hcp Co) a large imaginary mode in two programs."}, "notes": ["The force constants are from frozen waves at 6 distinct wavevectors, on a superlattice that is at least 9 Å across.", "Its magnetic state has less symmetry than its space group, as has any distortion that comes with it, which can split modes, and where it makes two kinds of one named point, the softer is listed.", "The electrons are smeared by 0.15 eV, which weakens any anomaly that comes from the Fermi surface.", "On a superlattice under 10 Å across the displacements may be off by 5% or more, since it has few of the long waves on which they rest.", "The sums over the modes are given whether or not the crystal survives to each temperature, and leave out anharmonicity, thermal expansion, the electrons' part and the spins' part.", "The k-points can move a metal's low modes far: in our tests a denser mesh raised one by half in one metal, and made a large imaginary one real in another.", "An instability that the Fermi surface causes between the calculated wavevectors could be missed, as could a weak one to a uniform strain.", "The Debye temperature is that of a Debye spectrum with the same mean frequency, and can lie far from the usual one, which rests on the sound waves.", "The dispersion's lines are in the reciprocal axes of the conventional cell, and run from Γ up to the wave that doubles the primitive cell. A point with * is interpolated, which is least sure for the lowest branches, and can make a real mode imaginary. On a superlattice under 10 Å across, a low mode with * can be off by half or more, as one was in our test of HfVGe. The moments make some equivalent directions unlike. Each line is only one of those, and its indices don't say which.", "The remaining notes are on the crystal's structure and ground state.", "A real form can lie above another if it is made at high pressure or temperature. DFT can also misrank two forms, as r²SCAN puts rutile above anatase, and hcp Co above bcc.", "r²SCAN can give a metal moments that are too large, or that the real one lacks, and can choose the wrong order.", "r²SCAN puts the magnetic metals Cr, Fe and Co too low in energy beside many of their compounds, so this crystal's energy above the hull may be too high."], "caution": "The crystal's structure or ground state is in some doubt; see the notes after the results.", "values": {"has_imaginary_modes": false, "highest_frequency_cm-1": 625, "optical_frequencies_at_gamma_cm-1": [183, 192, 200, 202, 213, 224, 228, 254, 259, 267, 270, 297, 318, 329, 406, 489, 503, 541, 555, 561, 583, 600, 618, 625], "frequencies_at_zone_boundary_cm-1": {"A": [133, 146, 147, 158, 198, 200, 207, 217, 222, 234, 256, 261, 263, 288, 291, 292, 318, 334, 514, 517, 533, 543, 558, 562, 570, 613, 614], "M": [139, 141, 161, 178, 185, 188, 202, 216, 218, 223, 239, 251, 265, 272, 279, 328, 331, 362, 492, 507, 532, 551, 551, 585, 598, 600, 623], "L": [145, 155, 170, 180, 181, 183, 195, 198, 208, 212, 231, 248, 261, 274, 297, 334, 342, 363, 496, 526, 542, 547, 551, 573, 589, 608, 625]}, "dispersion_cm-1": {"(ζ, 0, 0)": {"ζ = 0": [0, 0, 0, 183, 192, 200, 202, 213, 224, 228, 254, 259, 267, 270, 297, 318, 329, 406, 489, 503, 541, 555, 561, 583, 600, 618, 625], "ζ = 1/4*": [84, 92, 142, 187, 191, 194, 202, 211, 215, 222, 246, 247, 254, 272, 301, 312, 341, 390, 492, 507, 534, 553, 558, 576, 600, 612, 624], "ζ = 1/2": [139, 141, 161, 178, 185, 188, 202, 216, 218, 223, 239, 251, 265, 272, 279, 328, 331, 362, 492, 507, 532, 551, 551, 585, 598, 600, 623]}, "(ζ, ζ, 0)": {"ζ = 0": [0, 0, 0, 183, 192, 200, 202, 213, 224, 228, 254, 259, 267, 270, 297, 318, 329, 406, 489, 503, 541, 555, 561, 583, 600, 618, 625], "ζ = 1/3*": [150, 167, 175, 175, 187, 193, 208, 219, 223, 225, 236, 250, 263, 275, 283, 322, 322, 334, 498, 527, 541, 547, 566, 567, 588, 596, 605], "ζ = 1/2": [152, 156, 170, 177, 180, 192, 210, 219, 230, 233, 242, 262, 263, 268, 280, 296, 307, 361, 504, 543, 545, 548, 556, 564, 577, 588, 613]}, "(0, 0, ζ)": {"ζ = 0": [0, 0, 0, 183, 192, 200, 202, 213, 224, 228, 254, 259, 267, 270, 297, 318, 329, 406, 489, 503, 541, 555, 561, 583, 600, 618, 625], "ζ = 1/4*": [78, 85, 124, 173, 185, 200, 207, 218, 223, 237, 251, 260, 263, 263, 297, 309, 331, 374, 501, 509, 538, 546, 559, 577, 597, 608, 616], "ζ = 1/2": [133, 146, 147, 158, 198, 200, 207, 217, 222, 234, 256, 261, 263, 288, 291, 292, 318, 334, 514, 517, 533, 543, 558, 562, 570, 613, 614]}}, "density_of_states": {"bin_width_cm-1": 40, "percent_of_modes": [0, 0, 2, 6, 14, 17, 13, 7, 6, 2, 0, 0, 5, 11, 11, 6]}, "mean_frequency_cm-1": 341, "mean_frequency_by_element_cm-1": {"Cr": 250, "N": 522}, "debye_temperature_of_the_mean_frequency_K": 654, "widest_gap_cm-1": 83, "branch_groups": [{"branches": 18, "range_cm-1": [0, 406], "kinetic_energy_percent": {"Cr": 94}}, {"branches": 9, "range_cm-1": [489, 625], "kinetic_energy_percent": {"N": 89, "Cr": 11}}], "zero_point_energy_meV_per_atom": 63.4, "vibrational_free_energy_meV_per_atom": {"50 K": 63, "100 K": 62, "200 K": 55, "298 K": 39, "600 K": -45, "1000 K": -212}, "vibrational_entropy_J_per_K_mol_atoms": {"50 K": 0.5, "100 K": 3.5, "200 K": 11.5, "298 K": 18.6, "600 K": 33.8, "1000 K": 46.1}, "isochoric_heat_capacity_J_per_K_mol_atoms": {"50 K": 1.7, "100 K": 7.6, "200 K": 15.7, "298 K": 19.6, "600 K": 23.3, "1000 K": 24.3}, "isochoric_specific_heat_at_298_K_J_per_g_K": 0.498, "mean_on_site_force_constant_N_per_m": {"Cr": 222, "N": 236}, "rms_displacement_along_one_axis_at_298_K_Å": {"Cr": 0.06, "N": 0.064}, "rms_displacement_along_one_axis_at_0_K_Å": {"Cr": 0.039, "N": 0.051}, "rms_displacement_by_axis_at_298_K_Å": {"Cr": {"c": 0.061, "perpendicular to c": 0.06}, "N": {"c": 0.066, "perpendicular to c": 0.064}}}, "measured": ["Measured: heat capacity 17.23 cal/(mol K) (293 K).", "Measured: heat capacity 69 J/(mol K) (294 K, approximate value).", "Measured: standard entropy 64.9 J/(mol K) (298 K).", "Measured: standard entropy 64.9 J/(mol K), or 21.6 J/(K·mol of atoms) (298 K)."], "structure": {"cell": {"a": 4.852, "c": 4.534}, "sites": [["Cr", "6k", 0.3352, 0, 0.2455], ["N", "1a", 0, 0, 0], ["N", "2d", "1/3", "2/3", 0.5]], "relaxed_in": "r²SCAN", "starting_structure": "a measured one from the Crystallography Open Database"}, "ground_state": {"method": "r²SCAN", "program": "dft", "energy_above_hull_meV_per_atom": 138, "magnetic_order": "antiferromagnetic"}, "notes_on_the_results": {"notes": ["The zone's boundary is listed only where a wave doubles the cell. The softest mode there has 91% of its kinetic energy on Cr, and moves the atoms mostly perpendicular to c.", "The forces are those of its calculated antiferromagnetic order at 0 K.", "The remaining notes are on the crystal's structure and ground state.", "Another structure of this formula, one built by analogy with a form of Mn₂N, in space group Pbcn, lies 11 meV per atom below the crystal.", "In its magnetic order, a distortion strains the crystal by up to 1.1% and shifts atoms by up to 0.08 Å, which is averaged out in the structure that is given."]}, "run_times": {"this_property": ["r²SCAN single point, 74 runs (spin-polarised): from 26 s (18 atoms, 336 k-points) to 14 min (36 atoms, 168 k-points) on 16 vCPUs, summing to 6.4 h.", "phonopy, phonon spectrum and thermal properties from given force constants (9 atoms): 2 s on 4 vCPUs (Intel Xeon).", "phonopy, phonon density of states from given force constants (9 atoms): 1 s on 4 vCPUs (Intel Xeon).", "phonopy, phonon dispersion from given force constants (9 atoms): 1 s on 4 vCPUs (Intel Xeon).", "Together these used 103 vCPU-hours."]}}